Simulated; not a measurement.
{"formula": "SrRuAs2", "space_group": "P4/nmm", "property": "Bader charges", "method": {"name": "r²SCAN, with Bader's analysis of the density", "program": "our DFT code", "known_error": "In our tests on over 100 crystals, our DFT code's and VASP's mean charges of an element differed by 0.01 e in the median, and by about 0.3 e at most, in perchlorates, where our DFT code's match a calculation with all the electrons."}, "notes": ["Sites are numbered by element in the order of the structure's list, and are given only where an element's atoms differ by 0.05 e or more.", "A Bader charge is not an oxidation state: in a salt it's usually smaller, and in an alloy it also counts how the atoms share the space.", "Our own script averages the atoms' charges, and gives any maximum of the density on a bond between two like atoms of a non-metal or metalloid to those atoms.", "Electrons between the atoms, as in an electride, count as an atom's unless the density has a maximum there."], "structure": {"origin_choice": 2, "cell": {"a": 4.072, "c": 10.773}, "sites": [["Sr", "2c", 0.25, 0.25, 0.271], ["Ru", "2a", 0.75, 0.25, 0], ["As", "2b", 0.75, 0.25, 0.5], ["As", "2c", 0.25, 0.25, 0.8779]], "relaxed_in": "r²SCAN", "starting_structure": "a calculated one from the Alexandria database"}, "values": {"mean_charges_e": {"Sr": 1.42, "Ru": -0.21, "As": -0.61}, "charges_of_unlike_sites_e": {"As1": -0.68, "As2": -0.53}, "mean_basin_volumes_Å3": {"Sr": 18.9, "Ru": 18.0, "As": 26.2}}, "ground_state": {"method": "r²SCAN", "program": "our DFT code", "energy_above_hull_meV_per_atom": 78, "magnetic_order": "none"}, "run_times": {"this_property": ["Our DFT code, r²SCAN single point with Bader charges (8 atoms, 486 k-points): 24 s on 4 vCPUs (AMD EPYC)."]}}